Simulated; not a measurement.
{"formula": "Ba6TeSe2S3", "space_group": "C2/m", "property": "Seebeck coefficient against doping and temperature", "of": {"carriers": "electrons"}, "method": {"name": "Boltzmann equation at a constant relaxation time, on HSE06's bands with spin–orbit coupling, as our own script fitted them to its levels and r²SCAN's", "program": "The DFT code and BoltzTraP2 26.3.1", "known_error": "In our only tests with gaps over 1 eV in r²SCAN, on three oxides and TiCoSb, whose gaps reach 2.2 eV, it fell short of all 14 measured coefficients, typically by a third. Our checks add no k-points between the lines that a note describes, so a value can occasionally be off by several times what they show, above all where many bands cross near an edge, as in a supercell."}, "notes": ["Each mass is that of one parabolic band with as many electrons and the same conductivity or Seebeck coefficient.", "The values without an axis are for grains of all orientations side by side. In so low a symmetry the axes are the conductivity's principal ones, which are found anew at each doping and temperature.", "While one sign of carrier conducts, the coefficient depends on how the relaxation time changes with energy, and not on its length. The second set of values has scattering in proportion to the density of states, which in doped crystals missed measurements by more, nearly always falling short, and sometimes had the wrong sign.", "The highest power factor is sought among the dopings of 10¹⁷ to 10²¹ per cm³ that give the coefficient the carriers' own sign, and leave the Fermi level within 0.5 eV of the gap.", "Doping only moves the Fermi level in the static crystal's bands, which is crude at 10²¹ per cm³. Phonon drag and polarons are left out, and whether the crystal can be so doped or so heated isn't calculated.", "The remaining notes are on the crystal's structure and ground state.", "The gap in r²SCAN+rVV10 is typically 20 to 30% too narrow, by our tests.", "With spin–orbit coupling a gap in r²SCAN+rVV10 is usually too narrow, so it needn't be nearer the real one than the gap without."], "structure": {"cell": {"a": 20.253, "b": 4.64, "c": 9.302, "beta": 103.38}, "sites": [["Ba", "4i", 0.1656, 0, 0.5872], ["Ba", "4i", 0.1725, 0, 0.0817], ["Ba", "4i", 0.4982, 0, 0.266], ["Te", "2a", 0, 0, 0], ["Se", "4i", 0.3328, 0, 0.6653], ["S", "2c", 0, 0, 0.5], ["S", "4i", 0.3337, 0, 0.1686]], "relaxed_in": "r²SCAN+rVV10", "starting_structure": "a calculated one from the Alexandria database"}, "values": {"net_doping_per_cm3": [1e+18, 1e+19, 1e+20, 1e+21], "seebeck_coefficient_microvolt_per_K": {"300 K": [-496, -300, -125, -30], "600 K": [-586, -388, -199, -60], "900 K": [-637, -440, -246, -87]}, "seebeck_coefficient_with_scattering_by_density_of_states_microvolt_per_K": {"300 K": [-450, -256, -92, -16], "600 K": [-540, -343, -158, -36], "900 K": [-591, -393, -202, -56]}, "seebeck_coefficient_by_axis_microvolt_per_K": {"best conducting": {"300 K": [null, null, -125, -31], "600 K": [-586, -388, -199, -62], "900 K": [-639, -441, -248, -89]}, "second": {"300 K": [null, null, -125, -31], "600 K": [-586, -388, -199, -61], "900 K": [-638, -440, -247, -87]}, "third": {"300 K": [-496, -300, -125, -27], "600 K": [-585, -388, -198, -58], "900 K": [-635, -437, -243, -86]}}, "conductivity_over_relaxation_time_1e18_per_ohm_m_s": {"300 K": [null, null, 6.6, 59], "600 K": [0.066, 0.66, 6.5, 59], "900 K": [0.064, 0.64, 6.4, 58]}, "conductivity_over_relaxation_time_by_axis_1e18_per_ohm_m_s": {"best conducting": {"300 K": [null, null, 6.7, 62], "600 K": [0.067, 0.67, 6.6, 62], "900 K": [0.065, 0.65, 6.5, 61]}, "second": {"300 K": [null, null, 6.6, 61], "600 K": [0.066, 0.66, 6.5, 61], "900 K": [0.064, 0.64, 6.4, 60]}, "third": {"300 K": [0.066, 0.66, 6.5, 52], "600 K": [0.065, 0.65, 6.4, 54], "900 K": [0.063, 0.63, 6.2, 54]}}, "fermi_level_above_the_conduction_band_bottom_eV": {"300 K": [-0.08, -0.02, 0.07, 0.34], "600 K": [-0.22, -0.1, 0.04, 0.33], "900 K": [-0.38, -0.2, -0.01, 0.32]}, "conductivity_mass_in_electron_masses": {"300 K": [null, null, 0.42, 0.48], "600 K": [0.43, 0.43, 0.43, 0.48], "900 K": [0.44, 0.44, 0.44, 0.48]}, "seebeck_mass_in_electron_masses": {"300 K": [1.0, 1.0, 1.0, 0.99], "600 K": [1.0, 1.0, 1.0, 1.0], "900 K": [1.0, 1.0, 1.0, 1.0]}, "highest_power_factor_over_relaxation_time_1e10_W_per_m_K2_s": {"300 K": null, "600 K": 28, "900 K": 49}, "doping_at_that_power_factor_per_cm3": {"300 K": null, "600 K": 2e+20, "900 K": 4e+20}, "seebeck_coefficient_at_that_power_factor_microvolt_per_K": {"300 K": null, "600 K": -140, "900 K": -144}, "gap_of_these_bands_eV": 2.37}, "ground_state": {"method": "r²SCAN+rVV10", "program": "dft", "energy_above_hull_meV_per_atom": 21, "magnetic_order": "none"}, "notes_on_the_results": {"notes": ["The bands are r²SCAN's, corrected by a fit to HSE06's own levels at 36 k-points. Near the edges the fit misses a point that is left out of it by about 1 meV, on average.", "The bands have a gap of 2.37 eV, against a gap of 1.95 eV in r²SCAN with spin–orbit coupling.", "Within 0.3 eV of their bottom, the conduction bands have minima at the zone-boundary point k = (1, 0, 0) (one valley) and at the zone-boundary point k = (0.5, 0.5, 0) (2 valleys). Here k is in the reciprocal axes of the conventional cell. Valleys with a barrier of under 15 meV between them count as one. Where two bands cross, the interpolation can make the crossing look like a valley.", "The sums count the calculated bands' states within 1.2 eV of the band edges, with BoltzTraP2's limit on the Fermi function's argument (fd._FD_XMAX) set to 60. For the second set, our script finds the mean squared velocity at each energy in bins of 0.005 meV, on up to eight randomly shifted k-meshes.", "BoltzTraP2 interpolated the bands from 1,409 k-points that symmetry leaves distinct, and misses further points near the edges by about 1 meV. The crystal's lattice planes lie up to 9.9 Å apart, so each k-point near a band edge was put on a line of 16 across the zone, at right angles to those planes. As a check, the sums were repeated with lines of half as many, and with a Fourier series that is smoother from one line to the next, each time with other random shifts. That changes the given tables of Seebeck coefficients and conductivities by 5% or less, with a coefficient's size taken as at least 86 μV/K and at most 500. Any that it changes by over 5%, or doesn't give, is null, as is an axis's coefficient wherever its conductivity is. So is any mass or power factor that rests on one, or itself changes by over 10%, or whose best doping isn't settled."]}, "run_times": {"this_property": ["r²SCAN single point, 2 runs (12 atoms): 10 s (24 k-points) and 32 s (96 k-points) on 4 vCPUs (AMD EPYC).", "r²SCAN single point with band energies, 2 runs (12 atoms, 24 k-points): 9 s (bands at 74 k-points) and 9 s (bands at 44 k-points) on 16 vCPUs (AMD EPYC).", "r²SCAN single point with band energies (12 atoms, 24 k-points, bands at 11 k-points): 17 s on 4 vCPUs (AMD EPYC).", "r²SCAN+SOC single point with band energies, 9 runs (12 atoms, 24 k-points): from 17 s (bands at 9 k-points) to 3.1 min (bands at 85 k-points) on 16 vCPUs (Intel Xeon), summing to 9.5 min.", "Gaussian-process model of a hybrid's correction to the bands, 3 runs: 2 to 3 s each on 4 vCPUs (Intel Xeon), summing to 7 s.", "HSE06+SOC single point with band energies, 2 runs (12 atoms, 10 k-points, light settings): 2.6 min (bands at 18 k-points) and 2.9 min (bands at 12 k-points) on 16 vCPUs (Intel Xeon).", "r²SCAN+SOC single point with band energies, 9 runs (12 atoms, 24 k-points): from 71 s to 5.5 min (both of those: bands at 111 k-points) on 16 vCPUs (Intel Xeon), summing to 24 min.", "BoltzTraP2, band interpolation and Boltzmann transport, 3 runs (12 atoms, 11 bands): from 30 s to 70 s (both of those: 1,409 irreducible k-points) on 4 vCPUs, summing to 2.4 min.", "BoltzTraP2, band interpolation and search for valleys (12 atoms, 11 bands, 418 irreducible k-points): 15 s on 4 vCPUs (AMD EPYC).", "Together these used 11 vCPU-hours."]}}